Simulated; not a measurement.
{"formula": "CdZnNi2F8", "space_group": "Cmmm", "property": "effective masses", "method": {"name": "r²SCAN+U without spin–orbit coupling or phonons, as the bare bands' conductivity masses, averaged over each edge's carriers at 300 K", "program": "The DFT code and BoltzTraP2 26.3.1"}, "notes": ["A carrier's mass is the harmonic mean over directions.", "The distance to the next band is the least at one k-point, among the states within 0.1 eV of the edge.", "The masses are averaged over magnetic domains.", "The moments are held in their order, which a real crystal may have lost at 300 K. Another order, even of nearly the same energy, can halve or double a heavy mass.", "These masses can depend strongly on the U, and with the same U two codes differed by a quarter in one of our tests. Real carriers in such a crystal may hop as small polarons, which are left out.", "The remaining notes are on the crystal's structure and ground state.", "In our tests on five chlorides and bromides, the gap in r²SCAN with a U was up to 1.5 eV too narrow. We have tested no fluoride, whose gap may be several eV too narrow.", "r²SCAN+U can choose the wrong magnetic order, or give one to a crystal that really has none."], "caution": "Some of these results are doubtful; see the notes after them.", "structure": {"cell": {"a": 6.742, "b": 6.82, "c": 6.378}, "sites": [["Cd", "2a", 0, 0, 0], ["Zn", "2d", 0, 0, 0.5], ["Ni", "4l", 0, 0.5, 0.2581], ["F", "4i", 0, 0.3211, 0], ["F", "4j", 0, 0.3049, 0.5], ["F", "8o", 0.2052, 0, 0.2702]], "relaxed_in": "r²SCAN+U (U = 2.4 eV on Ni)", "starting_structure": "a calculated one from the Alexandria database"}, "values": {"electron_mass_mₑ": 0.49, "electron_masses_by_direction_mₑ": {"along c": 0.47, "along b": 0.5, "along a": 0.5}, "electron_density_of_states_mass_mₑ": 0.49, "effective_density_of_conduction_states_at_300_K_per_cm3": 8.5e+18, "distance_to_the_next_conduction_band_of_its_spin_eV": 0.77, "hole_mass_mₑ": 3.5, "hole_masses_by_direction_mₑ": {"along b": 3.0, "along a": 3.4, "along c": 4.3}, "hole_density_of_states_mass_mₑ": 3.2, "effective_density_of_valence_states_at_300_K_per_cm3": 1.4e+20, "distance_to_the_next_valence_band_of_its_spin_eV": 0.09}, "ground_state": {"method": "r²SCAN+U", "program": "dft", "energy_above_hull_meV_per_atom": 30, "magnetic_order": "antiferromagnetic"}, "notes_on_the_results": {"notes": ["HSE06 puts a band edge in another valley, so the masses may differ from these.", "The magnetic cell is twice as large as the crystal's primitive cell. That folds the bands, so the next band can be the same one, brought from another wavevector."], "on_the_method": {"known_error": "We have no test on magnets or on bands as narrow as its holes', whose masses depend strongly on the functional and the U, and whose real carriers often hop as small polarons."}}, "run_times": {"this_property": ["r²SCAN+U single point with band energies, 5 runs (24 atoms, 128 k-points, spin-polarised): from 34 s (bands at 67 k-points) to 83 s (bands at 320 k-points) on 16 vCPUs, summing to 4.3 min.", "BoltzTraP2, band interpolation and Boltzmann transport (24 atoms, 16 bands, 377 irreducible k-points): 6 s on 4 vCPUs (AMD EPYC).", "Together these used 70 vCPU-minutes."]}}